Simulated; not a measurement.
{"formula": "Tl2CuZnF6", "space_group": "I4/mmm", "property": "altermagnetism and spin splitting", "method": {"name": "r²SCAN+U (U = 3 eV on Cu)", "program": "dft", "known_error": "Its classing of a given order agreed with a second analysis for all 137 antiferromagnets in our tests, so it is as sure as the calculated order and structure."}, "notes": ["The values leave out spin–orbit coupling.", "The remaining notes are on the crystal's structure and ground state.", "In our tests on five chlorides and bromides, the gap in r²SCAN with a U was up to 1.5 eV too narrow. We have tested no fluoride, whose gap may be several eV too narrow.", "r²SCAN+U can choose the wrong magnetic order, or give one to a crystal that really has none.", "Where Cu is beyond divalent, the gap and the moments can be false: r²SCAN with a U gave both to LaCuO₃, whose films are paramagnetic metals (Wang et al., arXiv:2504.07369, 2025)."], "values": {"is_altermagnet": false, "largest_spin_moment_within_a_sphere_μB": 0.8}, "structure": {"cell": {"a": 5.71, "c": 8.738}, "sites": [["Tl", "4d", 0, 0.5, 0.25], ["Cu", "2a", 0, 0, 0], ["Zn", "2b", 0, 0, 0.5], ["F", "4e", 0, 0, 0.2763], ["F", "8h", 0.2391, 0.2391, 0]], "relaxed_in": "r²SCAN+U (U = 3 eV on Cu)", "starting_structure": "a calculated one from the Alexandria database"}, "ground_state": {"method": "r²SCAN+U", "program": "dft", "energy_above_hull_meV_per_atom": 5, "magnetic_order": "antiferromagnetic"}, "notes_on_the_results": {"notes": ["In the calculated order, spins are opposed in all of the Cu–Cu pairs at 5.71 Å and in half at 5.95 Å. The real crystal's pattern can be another.", "It isn't an altermagnet, since a translation takes one spin's atoms to the other's, which makes the two spins' bands the same at every k-point. None of the orders that were searched is one."]}}